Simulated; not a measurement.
{"formula": "Sc3Ga2", "space_group": "I4/mcm", "property": "optical response and colour of a metal", "method": {"name": "r²SCAN", "program": "dft", "known_error": "In our tests on 21 metals, its reflectance near 633 nm missed the measured one by 4 percentage points in the median, but by 19 to 28 in copper, TiN and AuAl₂, and in an earlier test by 38 in VN."}, "notes": ["The spectrum is that of independent particles, without local fields or spin–orbit coupling. The free electrons' damping isn't calculated, but taken as 0.1 eV. The transitions between bands are smeared by 0.1 eV, and their lifetimes, which would smooth peaks and dips, are left out.", "A reflectance is a flat surface's at normal incidence, and the colour is that of its mirror reflection in daylight. They and ε are means over polarisations. The film is free-standing and has that mean ε, and the sunlight is AM1.5G. The sphere is far smaller than the wavelength, and a value for a range is a mean over photon energy.", "These are the figures of the magnetic order that is given, and can change much with that order. The plasma energy and colour can be far off if the moments are false.", "The lowest plasmon is taken as the first energy at which ε₁ rises through zero with an ε₂ under 2, or under 5 if that zero is sharp. The strongest peak of energy loss can lie far higher. Over 8 eV ε₁ often grazes zero, so the plasmon can be many eV wide, and another zero could have counted. Its energy hasn't been tested against measurement."], "caution": "The crystal's structure or ground state is in some doubt; see the notes after the results.", "values": {"unscreened_plasma_energy_of_free_electrons_eV": 1.28, "least_unscreened_plasma_energy_over_polarisations_eV": 0.9, "polarisation_of_plasmon_and_onset": "along c", "lowest_plasmon_eV": 14.11, "interband_onset_eV": null, "reflectance_percent": {"450 nm": 47, "550 nm": 51, "633 nm": 56, "650 nm": 57}, "permittivity_at_633_nm": {"ε1": -2.9, "ε2": 19}, "interband_ε2": {"0.5 eV": 48, "0.75 eV": 38, "1 eV": 38, "1.25 eV": 30, "1.5 eV": 28, "2 eV": 19, "3 eV": 11, "5 eV": 8.7}, "plasmonic_quality_−ε1/ε2_at_633_nm": 0.15, "colour_CIELAB": {"L*": 77, "a*": 3, "b*": 5, "C*": 6}, "sunlight_absorbed_by_an_opaque_piece_percent": 45, "daylight_through_a_10_nm_film_percent": 29, "width_of_hyperbolic_range_eV": 0.0, "absorption_of_a_small_sphere_in_water_um2_per_um3": {"400 to 700 nm": 18, "700 to 1350 nm": 4.6}, "mean_interband_ε2_from_800_to_2500_nm": 35}, "structure": {"cell": {"a": 10.812, "c": 13.909}, "sites": [["Sc", "8g", 0, 0.5, 0.147], ["Sc", "8h", 0.1694, 0.6694, 0], ["Sc", "32m", 0.0664, 0.2037, 0.136], ["Ga", "4a", 0, 0, 0.25], ["Ga", "4c", 0, 0, 0], ["Ga", "8h", 0.3819, 0.8819, 0], ["Ga", "16l", 0.1769, 0.6769, 0.1997]], "relaxed_in": "r²SCAN", "starting_structure": "a measured one from the Crystallography Open Database"}, "ground_state": {"method": "r²SCAN", "program": "dft", "energy_above_hull_meV_per_atom": 0, "magnetic_order": "ferromagnetic", "kind_of_order_is_decided_in_this_method": false}, "notes_on_the_results": {"notes": ["The free electrons' plasma energy is 1.28 eV (0.9 across c and 1.8 along c). The plasmon is given for light polarised along c, where the crystal conducts best. That polarisation's ε₁ first rises through zero at 0.21 eV, but with an ε₂ of 109 that is too damped to count as a plasmon. The lowest zero that is sharp, or has little loss, is the plasmon at 14.11 eV.", "For light polarised along c, the ε₂ of the transitions between bands is already over 1 at 0.3 eV, the lowest energy that is looked at, so no onset is given. A clear window, in which it stays under 1 just above the plasmon, is looked for only where the plasmon lies under 5 eV.", "The absorption of a small sphere of it in water has no strong, clear peak between 0.5 and 5 eV, but rises to 52 μm² per μm³ by 5 eV. The sphere's plasmon needs ε₁ near −3.5 and a small ε₂.", "From 3.52 eV to 4.09 eV, ε₁ is negative for one polarisation and positive for another, and that is the widest of several such stretches. But to count as hyperbolic it has to be larger in size than ε₂ in both, and no such range is 0.05 eV wide. Within that stretch it comes nearest at 3.90 eV, where ε is −1.1 + 7.6i across c and 1.1 + 8.1i along c.", "The remaining notes are on the crystal's structure and ground state.", "The magnetic order is undecided, since a rougher run with opposed spins, which are slight within the atomic spheres, ended near or below parallel spins and wasn't followed up. DFT often gives a metal weak moments that the real one lacks, so this one's may not be real."]}, "run_times": {"this_property": ["r²SCAN single point with independent-particle optics (40 atoms, 5×5×5 k-mesh, 351 empty bands, k·p interpolation between the k-points, spin-polarised): 4.7 h on 16 vCPUs (AMD EPYC)."]}}